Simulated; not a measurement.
{"material": "amorphous SiO₂/largely crystalline HfO₂ with an oxide layer of 75% Li and 25% Eu", "family": "dipole layers between amorphous silica and largely crystalline hafnia", "design": {"dopant": "Li", "codopant": "Eu", "share": 25}, "added_cations_1e14_per_cm2": {"Eu": 1.81, "Li": 5.44}, "method": "Learned potentials made this structure. NEP89 quenched the two films, and PET-MAD relaxed them, and then, with every mass set to 25 u, melted the middle of the stack at 5000 K, held it at 3200 K for 4.5 ps, cooled it to 1400 K in 9 ps and then to 100 K, and relaxed it. r²SCAN in VASP at 420 eV (PAW, Γ point, dipole correction) then relaxed it for up to 12 steps, towards 0.12 eV/Å. Atoms tagged 0 stayed where the potentials put them, and those tagged 2 moved as one body. A threshold shift is the vacuum step of a blank, which is the same stack with a layer of HfO₂, less this stack's. The learned potential is poor for open 4f shells, so it melted Y in place of Eu, and only the DFT relaxation tells the two apart. There Eu is trivalent, with its 4f electrons held in the core, so their levels are left out of the gap. Our DFT code has no PAW file of Eu, Gd or Yb with 4f in the core, so VASP calculated these cells. The undoped ones are our DFT code's.", "check_against_measurements": "This method missed its check: for six elements, differences between mean shifts were 0.32 V off, where 0.25 was allowed and predicting no change gives 0.44. That supports a large change's direction, and not its size. The other quantities are unchecked. No measured shift was compared for Eu. No measured shift was compared for Li.", "limits": "There is no silicon channel, gate metal or fixed charge, and the layer was put at the interface by hand. The potentials have no explicit long-range electrostatics. PET-MAD's energies favour large dipoles more than r²SCAN's do, so it probably exaggerates differences between layers. The slab's free faces can set its gap. The melt's height is fixed by an assumed volume for each oxide, which the added thickness mostly repeats.", "note": "This is one small glass. Its step scatters from glass to glass by 0.6 to 1.2 V, depending on the layer, so only the mean of many is a prediction. A state's shares are of its weight inside VASP's PAW spheres, and another division would give other shares.", "zero_of_the_shifts": "The blank only adds HfO₂ to HfO₂, which should shift nothing, yet its vacuum step lies 0.26 ± 0.05 V from that of the stack with no layer, for an unknown cause. So the zero of these shifts is unsure by about that much, and those from the blank were mostly more negative than the measured ones.", "threshold_shift_of_all_cells_V": {"mean": -0.708, "standard_error": 0.075, "cells": 128, "mean_from_the_stack_with_no_layer": -0.443}, "r2SCAN": {"vacuum_step_hafnia_less_silica_eV": 0.012, "slab_gap_eV": 3.956, "highest_filled_state_shares": {"Si": 0.0, "O": 0.91, "Hf": 0.09, "Li": 0.0, "Eu": 0.0}, "lowest_empty_state_shares": {"Si": 0.31, "O": 0.55, "Hf": 0.07, "Li": 0.01, "Eu": 0.06}, "threshold_shift_V": -1.929, "largest_force_left_eV_per_angstrom": 0.189, "dopants": {"Eu": {"effective_coordination_number": 5.39, "oxygen_bond_angstrom": 2.325, "share_of_its_oxygens_on_Si": 0.64, "share_of_its_oxygens_on_Hf": 0.55}, "Li": {"effective_coordination_number": 3.08, "oxygen_bond_angstrom": 1.968, "share_of_its_oxygens_on_Si": 0.44, "share_of_its_oxygens_on_Hf": 0.72}}, "Si_O_Si_bridges": 42, "oxygens_on_one_Si": 12, "O_O_bonds": 0}, "structure_from_the_learned_potentials": {"cell_angstrom": [10.5, 10.5, 28.0], "elements": "Si Si O O Si O Si O O O O O Si O O O Si O O O O Si O O Si O O O O O Si O O O O O O Si O O Si O O O Si O O O O O O Si O Si O O O Si O Si Si O Si Si Si Si Si O Si O Si O O O O Hf O Hf O O Hf O O Hf Hf Hf O Hf Hf O Hf O O O O O O O O Hf Hf O O O Hf Hf O Hf O O O O O Hf O O Hf Hf O O O Hf O O O O O Hf O O O Hf Hf O O O O Hf Hf Hf O O O O O Li Li O Li O Li O Li Li Eu Eu O O", "tags": "11101100101010010100111100111001100011101110011100100000011110100000011022212222111112112111122221212221221222112112221111211121112221221121212111111111111111", "positions_angstrom": [[0.593, 8.552, 10.61], [10.364, 4.866, 11.523], [9.756, 7.868, 9.93], [8.092, 8.083, 7.863], [0.212, 2.91, 9.203], [0.611, 0.45, 15.058], [3.524, 4.917, 7.888], [3.116, 3.634, 6.944], [1.324, 9.819, 9.846], [4.098, 6.416, 5.396], [4.46, 3.444, 11.542], [0.769, 2.7, 5.967], [4.233, 10.153, 12.473], [2.774, 8.664, 6.366], [2.64, 6.227, 7.529], [7.672, 1.207, 9.714], [5.498, 5.743, 6.028], [0.399, 4.342, 10.032], [1.29, 6.825, 5.44], [4.812, 10.078, 5.96], [5.741, 7.318, 15.047], [4.497, 4.91, 10.832], [10.286, 3.656, 12.531], [5.09, 1.021, 12.031], [6.309, 0.128, 6.154], [5.06, 5.32, 7.535], [3.76, 9.494, 11.04], [3.648, 5.882, 11.814], [3.61, 4.706, 9.486], [6.863, 2.955, 7.598], [2.055, 2.389, 6.923], [5.239, 2.077, 9.45], [6.474, 9.869, 15.537], [10.346, 6.828, 7.782], [1.585, 2.335, 8.482], [8.13, 5.674, 8.876], [3.004, 1.322, 10.489], [0.018, 1.576, 16.072], [3.001, 0.11, 13.436], [6.619, 6.899, 5.972], [8.505, 1.978, 10.877], [10.098, 1.91, 10.337], [6.086, 5.384, 10.671], [3.594, 10.123, 8.395], [2.75, 7.057, 6.135], [8.898, 5.667, 11.31], [7.897, 3.49, 10.523], [9.064, 1.314, 16.673], [6.418, 1.572, 5.395], [9.166, 7.465, 5.541], [8.36, 1.521, 12.374], [3.431, 10.082, 6.789], [10.021, 4.987, 6.03], [7.791, 7.989, 6.255], [2.642, 0.963, 6.425], [6.151, 4.342, 5.421], [6.517, 0.387, 7.74], [2.302, 6.772, 12.143], [1.895, 7.57, 10.78], [2.897, 10.272, 9.874], [4.465, 1.981, 10.857], [9.66, 3.036, 7.95], [7.682, 5.054, 10.343], [9.029, 7.041, 8.702], [10.364, 6.546, 6.171], [6.956, 3.012, 5.964], [6.589, 1.735, 8.625], [8.534, 3.008, 5.568], [9.867, 3.431, 6.376], [0.145, 7.974, 14.878], [6.289, 8.714, 14.426], [7.341, 9.453, 5.702], [5.946, 7.272, 22.599], [8.338, 9.02, 20.591], [3.138, 0.271, 22.546], [3.824, 5.317, 18.35], [5.617, 2.021, 20.788], [9.755, 0.267, 21.077], [5.945, 0.272, 22.599], [3.088, 9.022, 20.589], [9.164, 4.584, 15.228], [6.444, 2.386, 17.572], [8.752, 5.849, 16.752], [1.982, 3.934, 16.018], [8.187, 1.818, 18.466], [7.089, 9.02, 22.176], [0.824, 5.979, 12.296], [2.757, 2.018, 18.49], [4.504, 7.271, 21.072], [3.815, 2.199, 16.788], [5.374, 0.588, 16.838], [10.238, 2.839, 15.025], [6.958, 0.009, 18.059], [5.617, 5.52, 20.787], [3.088, 2.022, 20.59], [0.696, 0.268, 22.602], [3.088, 5.524, 20.59], [1.123, 2.263, 17.034], [8.386, 3.772, 22.551], [7.816, 5.64, 18.514], [1.841, 5.518, 22.177], [5.945, 3.772, 22.6], [0.366, 9.02, 20.789], [5.574, 1.878, 15.096], [7.09, 5.52, 22.177], [1.841, 2.019, 22.177], [0.051, 8.927, 12.092], [7.09, 2.02, 22.177], [0.696, 3.769, 22.605], [3.136, 3.771, 22.545], [6.988, 7.481, 18.51], [5.969, 5.205, 17.682], [8.338, 2.022, 20.592], [9.526, 7.704, 13.35], [9.628, 7.197, 18.873], [3.138, 7.271, 22.548], [9.753, 7.269, 21.077], [4.504, 3.772, 21.073], [4.337, 0.386, 18.814], [8.813, 3.746, 18.74], [4.393, 3.59, 19.063], [10.401, 7.254, 16.9], [0.366, 5.519, 20.79], [3.83, 4.954, 16.165], [1.702, 8.13, 17.135], [0.59, 5.362, 15.87], [0.365, 2.019, 20.792], [5.598, 3.584, 16.261], [8.838, 5.923, 13.898], [4.066, 7.313, 18.792], [0.697, 7.269, 22.602], [1.842, 9.018, 22.176], [9.753, 3.768, 21.078], [9.158, 8.792, 16.801], [8.387, 7.271, 22.552], [8.387, 0.27, 22.55], [9.373, 0.257, 19.06], [8.23, 9.037, 18.529], [4.505, 0.272, 21.074], [3.003, 9.226, 18.365], [5.616, 9.022, 20.786], [1.803, 0.253, 18.563], [8.338, 5.523, 20.592], [2.332, 2.973, 14.285], [5.271, 9.195, 13.235], [4.052, 6.535, 14.635], [6.729, 1.593, 13.446], [2.164, 4.222, 18.082], [5.747, 7.244, 17.131], [7.171, 4.226, 15.199], [8.356, 10.169, 15.821], [3.806, 9.705, 16.502], [6.99, 6.044, 14.522], [3.737, 1.751, 14.539], [2.075, 9.172, 15.01], [0.804, 1.925, 13.216], [7.791, 8.521, 13.763], [2.651, 7.502, 13.539]]}, "structure_after_r2SCAN": {"cell_angstrom": [10.5, 10.5, 28.0], "elements": "Si Si O O Si O Si O O O O O Si O O O Si O O O O Si O O Si O O O O O Si O O O O O O Si O O Si O O O Si O O O O O O Si O Si O O O Si O Si Si O Si Si Si Si Si O Si O Si O O O O Hf O Hf O O Hf O O Hf Hf Hf O Hf Hf O Hf O O O O O O O O Hf Hf O O O Hf Hf O Hf O O O O O Hf O O Hf Hf O O O Hf O O O O O Hf O O O Hf Hf O O O O Hf Hf Hf O O O O O Li Li O Li O Li O Li Li Eu Eu O O", "tags": "11101100101010010100111100111001100011101110011100100000011110100000011022212222111112112111122221212221221222112112221111211121112221221121212111111111111111", "positions_angstrom": [[0.593, 8.496, 10.596], [10.292, 4.77, 11.522], [9.722, 7.861, 9.933], [8.092, 8.083, 7.863], [0.213, 2.87, 9.193], [0.35, 0.018, 14.693], [3.524, 4.917, 7.888], [3.116, 3.634, 6.944], [1.303, 9.763, 9.815], [4.098, 6.416, 5.396], [4.488, 3.323, 11.535], [0.769, 2.7, 5.967], [4.246, 9.935, 12.365], [2.774, 8.664, 6.366], [2.64, 6.227, 7.529], [7.697, 1.202, 9.671], [5.498, 5.743, 6.028], [0.384, 4.254, 10.064], [1.29, 6.825, 5.44], [4.812, 10.078, 5.96], [5.681, 6.941, 14.746], [4.504, 4.773, 10.797], [10.049, 3.613, 12.572], [5.106, 0.82, 11.925], [6.309, 0.128, 6.154], [5.06, 5.32, 7.535], [3.761, 9.343, 10.907], [3.619, 5.74, 11.725], [3.609, 4.591, 9.453], [6.863, 2.955, 7.598], [2.055, 2.389, 6.923], [5.235, 2.036, 9.444], [6.386, 9.429, 15.405], [10.346, 6.828, 7.782], [1.585, 2.335, 8.482], [8.13, 5.674, 8.876], [2.98, 1.241, 10.479], [-0.203, 1.117, 15.761], [2.984, -0.188, 13.289], [6.619, 6.899, 5.972], [8.518, 1.929, 10.846], [10.122, 1.843, 10.324], [6.075, 5.275, 10.613], [3.594, 10.123, 8.395], [2.75, 7.057, 6.135], [8.905, 5.68, 11.237], [7.954, 3.461, 10.547], [8.861, 0.762, 16.341], [6.418, 1.572, 5.395], [9.166, 7.465, 5.541], [8.464, 1.351, 12.31], [3.431, 10.082, 6.789], [10.021, 4.987, 6.03], [7.791, 7.989, 6.255], [2.642, 0.963, 6.425], [6.151, 4.342, 5.421], [6.517, 0.387, 7.74], [2.273, 6.619, 12.025], [1.848, 7.443, 10.681], [2.879, 10.203, 9.853], [4.457, 1.86, 10.854], [9.66, 3.036, 7.95], [7.674, 5.019, 10.32], [9.029, 7.041, 8.702], [10.364, 6.546, 6.171], [6.956, 3.012, 5.964], [6.589, 1.735, 8.625], [8.534, 3.008, 5.568], [9.867, 3.431, 6.376], [0.047, 7.532, 14.605], [6.234, 8.362, 14.217], [7.341, 9.453, 5.702], [5.758, 6.7, 22.211], [8.15, 8.449, 20.204], [2.95, -0.301, 22.158], [3.697, 4.759, 17.99], [5.429, 1.45, 20.4], [9.567, -0.304, 20.689], [5.757, -0.3, 22.211], [2.901, 8.451, 20.201], [9.064, 4.156, 14.702], [6.305, 1.872, 17.208], [8.624, 5.273, 16.359], [1.811, 3.474, 15.681], [8.012, 1.272, 18.131], [6.902, 8.449, 21.788], [0.8, 5.846, 12.219], [2.566, 1.47, 18.118], [4.316, 6.7, 20.684], [3.632, 1.625, 16.433], [5.225, 0.095, 16.611], [10.001, 2.369, 14.735], [6.743, -0.478, 17.908], [5.429, 4.949, 20.399], [2.9, 1.451, 20.202], [0.508, -0.304, 22.214], [2.9, 4.953, 20.202], [0.945, 1.783, 16.682], [8.198, 3.201, 22.163], [7.704, 5.096, 18.123], [1.653, 4.947, 21.789], [5.757, 3.201, 22.213], [0.178, 8.448, 20.401], [5.421, 1.384, 14.781], [6.903, 4.949, 21.789], [1.653, 1.447, 21.789], [0.088, 8.857, 12.084], [6.902, 1.449, 21.789], [0.508, 3.198, 22.217], [2.948, 3.2, 22.157], [6.862, 6.921, 18.177], [5.848, 4.663, 17.298], [8.15, 1.451, 20.205], [9.401, 7.431, 13.109], [9.463, 6.618, 18.502], [2.95, 6.7, 22.16], [9.566, 6.697, 20.689], [4.317, 3.201, 20.685], [4.135, -0.139, 18.496], [8.68, 3.189, 18.403], [4.22, 3.018, 18.675], [10.232, 6.713, 16.556], [0.178, 4.948, 20.402], [3.696, 4.416, 15.809], [1.526, 7.565, 16.896], [0.448, 4.896, 15.444], [0.177, 1.448, 20.404], [5.494, 3.07, 15.884], [8.588, 5.742, 13.686], [3.943, 6.749, 18.424], [0.509, 6.697, 22.214], [1.654, 8.446, 21.788], [9.566, 3.197, 20.69], [8.968, 8.226, 16.453], [8.199, 6.7, 22.164], [8.199, -0.302, 22.162], [9.216, -0.305, 18.683], [8.036, 8.52, 18.162], [4.317, -0.299, 20.686], [2.841, 8.651, 18.046], [5.428, 8.45, 20.398], [1.646, -0.3, 18.068], [8.15, 4.952, 20.204], [2.111, 2.538, 13.948], [5.281, 8.912, 13.011], [3.983, 6.175, 14.407], [6.729, 1.356, 13.374], [2.011, 3.724, 17.708], [5.508, 6.811, 16.924], [7.076, 3.686, 14.795], [8.342, 9.612, 15.358], [3.747, 9.1, 16.256], [6.898, 5.625, 14.572], [3.533, 1.345, 14.365], [1.928, 8.85, 14.844], [0.521, 1.481, 12.885], [7.764, 8.366, 13.584], [2.651, 7.286, 13.416]]}, "run_times": ["melt and quench of 2 cells with the learned potential PET-MAD, 64 runs (158 atoms): 2,385 to 8,023 s each on 4 vCPUs (AMD EPYC, Intel Xeon).", "r²SCAN relaxation in VASP, 128 runs (158 atoms): 841 to 3,343 s each on 16 vCPUs (AMD EPYC, Intel Xeon).", "HSE06 single point in VASP, 4 runs (158 atoms): 1,158 to 1,667 s each on 16 vCPUs (AMD EPYC, Intel Xeon)."]}